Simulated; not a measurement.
{"formula": "Sc3RuIn3Ge2", "space_group": "P-62m", "property": "Bader charges", "method": {"name": "r²SCAN, with Bader's analysis of the density", "program": "our DFT code", "known_error": "In our tests on over 100 crystals, our DFT code's and VASP's mean charges of an element differed by 0.01 e in the median, and by about 0.3 e at most, in perchlorates, where our DFT code's match a calculation with all the electrons."}, "notes": ["A Bader charge is not an oxidation state: in a salt it's usually smaller, and in an alloy it also counts how the atoms share the space.", "Our own script averages the atoms' charges, and gives any maximum of the density on a bond between two like atoms of a non-metal or metalloid to those atoms.", "Electrons between the atoms, as in an electride, count as an atom's unless the density has a maximum there."], "values": {"mean_charges_e": {"Sc": 1.53, "Ru": -1.44, "In": -0.01, "Ge": -1.56}, "mean_basin_volumes_Å3": {"Sc": 12.5, "Ru": 23.2, "In": 21.2, "Ge": 27.8}}, "structure": {"cell": {"a": 7.088, "c": 4.135}, "sites": [["Sc", "3f", 0.4023, 0, 0], ["Ru", "1a", 0, 0, 0], ["In", "3g", 0.751, 0, 0.5], ["Ge", "2d", "1/3", "2/3", 0.5]], "relaxed_in": "r²SCAN", "starting_structure": "a calculated one from the Alexandria database"}, "ground_state": {"method": "r²SCAN", "program": "our DFT code", "energy_above_hull_meV_per_atom": 66, "magnetic_order": "none"}, "run_times": {"this_property": ["Our DFT code, r²SCAN single point with Bader charges (9 atoms, 588 k-points): 20 s on 4 vCPUs (AMD EPYC)."]}}